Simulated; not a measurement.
{"material": "amorphous Hf₀.₉Sr₀.₁O₁.₉ on 4H-SiC", "family": "amorphous insulators on GaN and silicon carbide", "design": {"channel": "4H-SiC", "host": "Hf", "guest": "Sr", "share": 0.1, "nitrogen": 0}, "what": "one periodic stack of amorphous Hf₀.₉Sr₀.₁O₁.₉ and 4H-SiC(0001), with two interfaces", "formula": "Hf29Sr3C120H24O73Si120", "method": "Quenched from the melt with the learned potential PET-MAD, and partly relaxed in r²SCAN with the channel's inner planes held. The barriers use this stack's line-up, HSE06 edges for the channel, and dielectric-dependent PBE0 edges for the vibrating glass. The channel is two mirrored halves, whose backs are capped with hydrogen and face each other across a gap.", "check_against_measurements": {"summary": "Barriers for holes were compared with 18 photoemission values from three groups, mostly of simple oxides on GaN. A change of insulator within one group's values was 0.63 eV off, against 1.03 eV for predicting no change, but among the metal oxides alone it was hardly better than predicting no change. Barriers for electrons failed the same check (1.6 eV off, no better than no change), and oxynitrides, the interface's own dipole and the other properties are unchecked.", "properties": {"barrier for holes": {"bar": "missed, with an error in a change of 0.63 eV, where 0.5 was allowed and predicting no change gives 1.03", "least_change_taken_as_resolved": "0.65 eV"}}, "failed": {"barrier for electrons": "an error in a change of 1.63 eV, against a bar of 0.50 and 1.60 for predicting no change"}}, "known_limit": "Against 12 measured cases on GaN and SiC, ten of this method's conduction edges were within about 0.8 eV, as often high as low. MgO's was about 3 eV too low, and that of an oxide of Al and Ti 1.5 eV too high. So a change in the barrier for electrons between insulators was no better than predicting none.", "caveats": ["By our own rule, a cell is partly crystallised if its cations' strongest Bragg peak is over half a perfect crystal's. Glassy ones have 0.15 to 0.4 of it, and some lie between.", "The hybrid's gaps of these glasses can miss those of real films by about 2 eV either way. Silica's is 9.9 eV against a measured 8.9 (Afanas'ev and Stesmans, 2000), and MgO's barriers on GaN are 2.3 eV for holes and 0.1 for electrons, against a measured 1.2 and 2.8 (Supardan and colleagues, 2019)."], "against_photoemission": "This very pair wasn't compared. In the check's HfO₂ on 4H-SiC, the insulator's conduction edge over the channel's valence edge is 0.23 eV above one group's measured value, and the barrier for holes is 0.57 eV above one group's measured value. This design may miss by another amount.", "quench_ps": 13.8, "partly_crystallised": false, "strongest_bragg_peak_of_the_cations": 0.281, "barriers_ev": {"electrons": 0.626, "holes": 2.368}, "r2scan_gap_at_one_k_point_ev": 2.552, "largest_force_left_ev_angstrom": 0.053, "structure_from_learned_potential": {"lattice_angstrom": [[9.228, 5.328, 0.0], [-9.228, 5.328, 0.0], [0.0, 0.0, 43.969]], "sites_fractional": [["Si", 0.9934, 0.5008, 0.625], ["Si", 0.1661, 0.8366, 0.6245], ["Si", 0.0013, 0.0057, 0.6227], ["Si", 0.1695, 0.346, 0.6224], ["Si", 0.3394, 0.6786, 0.6246], ["Si", 0.3296, 0.1698, 0.6225], ["Si", 0.4982, 0.501, 0.6229], ["Si", 0.6669, 0.8404, 0.6232], ["Si", 0.5013, 0.01, 0.6223], ["Si", 0.663, 0.3366, 0.6255], ["Si", 0.8337, 0.6734, 0.624], ["Si", 0.8446, 0.1738, 0.6266], ["C", 0.167, 0.67, 0.6106], ["C", 0.331, 0.0031, 0.609], ["C", 0.1653, 0.1734, 0.6088], ["C", 0.3374, 0.5099, 0.6093], ["C", 0.5028, 0.8418, 0.6087], ["C", 0.498, 0.3355, 0.6087], ["C", 0.6656, 0.6711, 0.61], ["C", 0.834, 0.0037, 0.6097], ["C", 0.6738, 0.1744, 0.611], ["C", 0.8288, 0.5047, 0.6101], ["C", 0.0006, 0.8378, 0.6094], ["C", 0.0007, 0.3389, 0.6089], ["Si", 0.1667, 0.667, 0.567], ["Si", 0.3325, 0.0001, 0.5661], ["Si", 0.1661, 0.1678, 0.5659], ["Si", 0.3339, 0.5019, 0.5661], ["Si", 0.5004, 0.8346, 0.566], ["Si", 0.4999, 0.3337, 0.566], ["Si", 0.6665, 0.6672, 0.5663], ["Si", 0.8332, 0.0009, 0.5664], ["Si", 0.6691, 0.1688, 0.5671], ["Si", 0.8322, 0.5006, 0.5668], ["Si", 0.0001, 0.8337, 0.5662], ["Si", 0.9994, 0.334, 0.5664], ["C", 0.1667, 0.5, 0.5518], ["C", 0.3333, 0.8333, 0.5518], ["C", 0.1667, 1.0, 0.5518], ["C", 0.3333, 0.3333, 0.5518], ["C", 0.5, 0.6667, 0.5518], ["C", 0.5, 0.1667, 0.5518], ["C", 0.6667, 0.5, 0.5518], ["C", 0.8333, 0.8333, 0.5518], ["C", 0.6667, 1.0, 0.5518], ["C", 0.8333, 0.3333, 0.5518], ["C", 0.0, 0.6667, 0.5518], ["C", 0.0, 0.1667, 0.5518], ["Si", 0.1667, 0.5, 0.5087], ["Si", 0.3333, 0.8333, 0.5087], ["Si", 0.1667, 1.0, 0.5087], ["Si", 0.3333, 0.3333, 0.5087], ["Si", 0.5, 0.6667, 0.5087], ["Si", 0.5, 0.1667, 0.5087], ["Si", 0.6667, 0.5, 0.5087], ["Si", 0.8333, 0.8333, 0.5087], ["Si", 0.6667, 1.0, 0.5087], ["Si", 0.8333, 0.3333, 0.5087], ["Si", 0.0, 0.6667, 0.5087], ["Si", 0.0, 0.1667, 0.5087], ["C", 0.1667, 0.6667, 0.4944], ["C", 0.3333, 0.0, 0.4944], ["C", 0.1667, 0.1667, 0.4944], ["C", 0.3333, 0.5, 0.4944], ["C", 0.5, 0.8333, 0.4944], ["C", 0.5, 0.3333, 0.4944], ["C", 0.6667, 0.6667, 0.4944], ["C", 0.8333, 0.0, 0.4944], ["C", 0.6667, 0.1667, 0.4944], ["C", 0.8333, 0.5, 0.4944], ["C", 0.0, 0.8333, 0.4944], ["C", 0.0, 0.3333, 0.4944], ["Si", 0.1667, 0.6667, 0.4515], ["Si", 0.3333, 0.0, 0.4515], ["Si", 0.1667, 0.1667, 0.4515], ["Si", 0.3333, 0.5, 0.4515], ["Si", 0.5, 0.8333, 0.4515], ["Si", 0.5, 0.3333, 0.4515], ["Si", 0.6667, 0.6667, 0.4515], ["Si", 0.8333, 0.0, 0.4515], ["Si", 0.6667, 0.1667, 0.4515], ["Si", 0.8333, 0.5, 0.4515], ["Si", 0.0, 0.8333, 0.4515], ["Si", 0.0, 0.3333, 0.4515], ["C", 1.0, 0.5, 0.4373], ["C", 0.1667, 0.8333, 0.4373], ["C", 0.0, 0.0, 0.4373], ["C", 0.1667, 0.3333, 0.4373], ["C", 0.3333, 0.6667, 0.4373], ["C", 0.3333, 0.1667, 0.4373], ["C", 0.5, 0.5, 0.4373], ["C", 0.6667, 0.8333, 0.4373], ["C", 0.5, 1.0, 0.4373], ["C", 0.6667, 0.3333, 0.4373], ["C", 0.8333, 0.6667, 0.4373], ["C", 0.8333, 0.1667, 0.4373], ["Si", 1.0, 0.5, 0.3942], ["Si", 0.1667, 0.8333, 0.3942], ["Si", 0.0, 0.0, 0.3942], ["Si", 0.1667, 0.3333, 0.3942], ["Si", 0.3333, 0.6667, 0.3942], ["Si", 0.3333, 0.1667, 0.3942], ["Si", 0.5, 0.5, 0.3942], ["Si", 0.6667, 0.8333, 0.3942], ["Si", 0.5, 1.0, 0.3942], ["Si", 0.6667, 0.3333, 0.3942], ["Si", 0.8333, 0.6667, 0.3942], ["Si", 0.8333, 0.1667, 0.3942], ["C", 0.1667, 0.6667, 0.3799], ["C", 0.3333, 0.0, 0.3799], ["C", 0.1667, 0.1667, 0.3799], ["C", 0.3333, 0.5, 0.3799], ["C", 0.5, 0.8333, 0.3799], ["C", 0.5, 0.3333, 0.3799], ["C", 0.6667, 0.6667, 0.3799], ["C", 0.8333, 0.0, 0.3799], ["C", 0.6667, 0.1667, 0.3799], ["C", 0.8333, 0.5, 0.3799], ["C", 0.0, 0.8333, 0.3799], ["C", 0.0, 0.3333, 0.3799], ["H", 0.1667, 0.6667, 0.3555], ["H", 0.3333, 0.0, 0.3555], ["H", 0.1667, 0.1667, 0.3555], ["H", 0.3333, 0.5, 0.3555], ["H", 0.5, 0.8333, 0.3555], ["H", 0.5, 0.3333, 0.3555], ["H", 0.6667, 0.6667, 0.3555], ["H", 0.8333, 0.0, 0.3555], ["H", 0.6667, 0.1667, 0.3555], ["H", 0.8333, 0.5, 0.3555], ["H", 0.0, 0.8333, 0.3555], ["H", 0.0, 0.3333, 0.3555], ["Si", 0.0016, 0.5046, 0.9982], ["Si", 0.1707, 0.8364, 1.0], ["Si", 0.9992, 0.9991, 1.0], ["Si", 0.1677, 0.3345, 0.001], ["Si", 0.336, 0.6649, 0.0018], ["Si", 0.3351, 0.1681, 0.9982], ["Si", 0.5006, 0.5, 0.0008], ["Si", 0.6685, 0.8328, 0.0002], ["Si", 0.5038, 0.001, 0.9995], ["Si", 0.6663, 0.3325, 0.9995], ["Si", 0.8342, 0.6661, 0.0011], ["Si", 0.8342, 0.1702, 0.0006], ["C", 0.1687, 0.6679, 0.0138], ["C", 0.338, 0.0035, 0.0136], ["C", 0.1676, 0.1661, 0.0136], ["C", 0.334, 0.4985, 0.0154], ["C", 0.5024, 0.8346, 0.0143], ["C", 0.5004, 0.3328, 0.0139], ["C", 0.6673, 0.6672, 0.0147], ["C", 0.834, 0.0015, 0.0139], ["C", 0.6672, 0.1675, 0.0143], ["C", 0.8333, 0.4986, 0.014], ["C", 0.0017, 0.8343, 0.0144], ["C", 0.0014, 0.3369, 0.014], ["Si", 0.1665, 0.6667, 0.057], ["Si", 0.3344, 0.001, 0.0568], ["Si", 0.1671, 0.1663, 0.057], ["Si", 0.3333, 0.4995, 0.0578], ["Si", 0.5005, 0.8339, 0.0573], ["Si", 0.4999, 0.3328, 0.057], ["Si", 0.6667, 0.6668, 0.0575], ["Si", 0.8335, 0.0001, 0.0572], ["Si", 0.6664, 0.1668, 0.0572], ["Si", 0.8333, 0.4994, 0.057], ["Si", 0.0004, 0.8337, 0.0572], ["Si", 0.0002, 0.3343, 0.0571], ["C", 0.1667, 0.5, 0.0715], ["C", 0.3333, 0.8333, 0.0715], ["C", 0.1667, 1.0, 0.0715], ["C", 0.3333, 0.3333, 0.0715], ["C", 0.5, 0.6667, 0.0715], ["C", 0.5, 0.1667, 0.0715], ["C", 0.6667, 0.5, 0.0715], ["C", 0.8333, 0.8333, 0.0715], ["C", 0.6667, 1.0, 0.0715], ["C", 0.8333, 0.3333, 0.0715], ["C", 0.0, 0.6667, 0.0715], ["C", 0.0, 0.1667, 0.0715], ["Si", 0.1667, 0.5, 0.1145], ["Si", 0.3333, 0.8333, 0.1145], ["Si", 0.1667, 1.0, 0.1145], ["Si", 0.3333, 0.3333, 0.1145], ["Si", 0.5, 0.6667, 0.1145], ["Si", 0.5, 0.1667, 0.1145], ["Si", 0.6667, 0.5, 0.1145], ["Si", 0.8333, 0.8333, 0.1145], ["Si", 0.6667, 1.0, 0.1145], ["Si", 0.8333, 0.3333, 0.1145], ["Si", 0.0, 0.6667, 0.1145], ["Si", 0.0, 0.1667, 0.1145], ["C", 0.1667, 0.6667, 0.1289], ["C", 0.3333, 0.0, 0.1289], ["C", 0.1667, 0.1667, 0.1289], ["C", 0.3333, 0.5, 0.1289], ["C", 0.5, 0.8333, 0.1289], ["C", 0.5, 0.3333, 0.1289], ["C", 0.6667, 0.6667, 0.1289], ["C", 0.8333, 0.0, 0.1289], ["C", 0.6667, 0.1667, 0.1289], ["C", 0.8333, 0.5, 0.1289], ["C", 0.0, 0.8333, 0.1289], ["C", 0.0, 0.3333, 0.1289], ["Si", 0.1667, 0.6667, 0.1718], ["Si", 0.3333, 0.0, 0.1718], ["Si", 0.1667, 0.1667, 0.1718], ["Si", 0.3333, 0.5, 0.1718], ["Si", 0.5, 0.8333, 0.1718], ["Si", 0.5, 0.3333, 0.1718], ["Si", 0.6667, 0.6667, 0.1718], ["Si", 0.8333, 0.0, 0.1718], ["Si", 0.6667, 0.1667, 0.1718], ["Si", 0.8333, 0.5, 0.1718], ["Si", 0.0, 0.8333, 0.1718], ["Si", 0.0, 0.3333, 0.1718], ["C", 1.0, 0.5, 0.186], ["C", 0.1667, 0.8333, 0.186], ["C", 0.0, 0.0, 0.186], ["C", 0.1667, 0.3333, 0.186], ["C", 0.3333, 0.6667, 0.186], ["C", 0.3333, 0.1667, 0.186], ["C", 0.5, 0.5, 0.186], ["C", 0.6667, 0.8333, 0.186], ["C", 0.5, 1.0, 0.186], ["C", 0.6667, 0.3333, 0.186], ["C", 0.8333, 0.6667, 0.186], ["C", 0.8333, 0.1667, 0.186], ["Si", 1.0, 0.5, 0.2291], ["Si", 0.1667, 0.8333, 0.2291], ["Si", 0.0, 0.0, 0.2291], ["Si", 0.1667, 0.3333, 0.2291], ["Si", 0.3333, 0.6667, 0.2291], ["Si", 0.3333, 0.1667, 0.2291], ["Si", 0.5, 0.5, 0.2291], ["Si", 0.6667, 0.8333, 0.2291], ["Si", 0.5, 1.0, 0.2291], ["Si", 0.6667, 0.3333, 0.2291], ["Si", 0.8333, 0.6667, 0.2291], ["Si", 0.8333, 0.1667, 0.2291], ["C", 0.1667, 0.6667, 0.2434], ["C", 0.3333, 0.0, 0.2434], ["C", 0.1667, 0.1667, 0.2434], ["C", 0.3333, 0.5, 0.2434], ["C", 0.5, 0.8333, 0.2434], ["C", 0.5, 0.3333, 0.2434], ["C", 0.6667, 0.6667, 0.2434], ["C", 0.8333, 0.0, 0.2434], ["C", 0.6667, 0.1667, 0.2434], ["C", 0.8333, 0.5, 0.2434], ["C", 0.0, 0.8333, 0.2434], ["C", 0.0, 0.3333, 0.2434], ["H", 0.1667, 0.6667, 0.2677], ["H", 0.3333, 0.0, 0.2677], ["H", 0.1667, 0.1667, 0.2677], ["H", 0.3333, 0.5, 0.2677], ["H", 0.5, 0.8333, 0.2677], ["H", 0.5, 0.3333, 0.2677], ["H", 0.6667, 0.6667, 0.2677], ["H", 0.8333, 0.0, 0.2677], ["H", 0.6667, 0.1667, 0.2677], ["H", 0.8333, 0.5, 0.2677], ["H", 0.0, 0.8333, 0.2677], ["H", 0.0, 0.3333, 0.2677], ["O", 0.996, 0.0011, 0.9621], ["O", 0.3857, 0.4147, 0.908], ["Hf", 0.0038, 0.8018, 0.8694], ["O", 0.6389, 0.1714, 0.7829], ["O", 0.8118, 0.9053, 0.7967], ["O", 0.5134, 0.1985, 0.908], ["Sr", 0.8175, 0.9884, 0.7417], ["O", 0.0014, 0.5185, 0.9613], ["Hf", 0.5125, 0.3682, 0.9304], ["O", 0.2904, 0.3079, 0.7116], ["O", 0.6139, 0.8243, 0.8373], ["O", 0.1103, 0.1117, 0.9109], ["O", 0.7056, 0.5472, 0.9159], ["Sr", 0.1536, 0.6082, 0.6937], ["O", 0.9807, 0.7914, 0.9186], ["O", 0.0857, 0.9737, 0.8394], ["O", 0.363, 0.7054, 0.6617], ["O", 0.0692, 0.5022, 0.8054], ["O", 0.0933, 0.7474, 0.8205], ["O", 0.3201, 0.6805, 0.91], ["O", 0.3505, 0.6578, 0.9649], ["O", 0.2058, 0.5548, 0.7457], ["O", 0.6562, 0.3198, 0.9617], ["Hf", 0.0148, 0.0901, 0.8144], ["Hf", 0.3188, 0.4303, 0.8168], ["O", 0.8175, 0.7752, 0.7171], ["O", 0.6066, 0.7658, 0.908], ["O", 0.5529, 0.9799, 0.8999], ["O", 0.667, 0.8256, 0.9624], ["O", 0.1499, 0.2669, 0.8366], ["Hf", 0.1694, 0.9877, 0.9324], ["O", 0.6337, 0.4909, 0.7137], ["O", 0.3247, 0.8653, 0.7815], ["Hf", 0.2754, 0.4932, 0.9277], ["O", 0.5821, 0.9087, 0.7716], ["O", 0.5205, 0.999, 0.9615], ["O", 0.368, 0.8479, 0.7221], ["O", 0.0097, 0.0114, 0.6609], ["O", 0.1523, 0.8363, 0.6622], ["Hf", 0.5191, 0.8942, 0.6882], ["O", 0.9725, 0.4892, 0.6607], ["O", 0.086, 0.368, 0.9097], ["O", 0.1149, 0.0251, 0.7816], ["O", 0.8321, 0.6871, 0.8372], ["Hf", 0.2493, 0.1771, 0.7476], ["Hf", 0.4892, 0.042, 0.7506], ["Sr", 0.9845, 0.3691, 0.8607], ["Hf", 0.6887, 0.703, 0.8134], ["O", 0.6339, 0.0502, 0.719], ["O", 0.659, 0.8378, 0.6623], ["O", 0.2293, 0.9414, 0.8925], ["O", 0.2087, 0.317, 0.7767], ["O", 0.6324, 0.3278, 0.6621], ["Hf", 0.2403, 0.9744, 0.8093], ["O", 0.1647, 0.3365, 0.9635], ["O", 0.7844, 0.6329, 0.7781], ["O", 0.8314, 0.6641, 0.9643], ["O", 0.1797, 0.363, 0.6597], ["Hf", 0.2643, 0.6923, 0.8194], ["O", 0.3918, 0.1547, 0.781], ["O", 0.2778, 0.5527, 0.846], ["O", 0.8465, 0.8546, 0.8845], ["O", 0.853, 0.0838, 0.8443], ["O", 0.8333, 0.1781, 0.9633], ["Hf", 0.4281, 0.0388, 0.8726], ["O", 0.3833, 0.1468, 0.8394], ["Hf", 0.0019, 0.1818, 0.9327], ["O", 0.5348, 0.7246, 0.7178], ["O", 0.61, 0.1167, 0.8404], ["Hf", 0.912, 0.5708, 0.8042], ["Hf", 0.5683, 0.2633, 0.8145], ["O", 0.9972, 0.257, 0.7254], ["Hf", 0.0368, 0.3772, 0.7634], ["O", 0.4948, 0.4933, 0.9638], ["Hf", 0.7167, 0.9349, 0.8758], ["Hf", 0.4041, 0.7216, 0.7522], ["Hf", 0.6998, 0.0368, 0.8078], ["Hf", 0.0657, 0.2037, 0.6873], ["O", 0.8834, 0.1703, 0.6628], ["O", 0.0811, 0.0388, 0.7181], ["O", 0.7725, 0.405, 0.8272], ["Hf", 0.9097, 0.5566, 0.9244], ["O", 0.8966, 0.471, 0.7603], ["O", 0.8149, 0.0951, 0.9093], ["O", 0.3214, 0.172, 0.6595], ["O", 0.4964, 0.0152, 0.6592], ["O", 0.0188, 0.7106, 0.7188], ["Hf", 0.7721, 0.7548, 0.929], ["Hf", 0.824, 0.5892, 0.736], ["O", 0.4165, 0.1554, 0.7242], ["O", 0.8325, 0.6989, 0.6622], ["Hf", 0.6819, 0.174, 0.929], ["O", 0.5023, 0.4969, 0.6614], ["O", 0.1801, 0.853, 0.9635], ["Hf", 0.6454, 0.665, 0.6883], ["O", 0.3973, 0.6316, 0.7937], ["O", 0.5233, 0.4607, 0.817], ["O", 0.9975, 0.6151, 0.8824], ["Hf", 0.0146, 0.857, 0.6903], ["O", 0.8161, 0.3547, 0.9092], ["Hf", 0.4847, 0.8181, 0.9336], ["O", 0.3339, 0.1697, 0.9601], ["O", 0.3404, 0.8744, 0.8432], ["O", 0.9027, 0.179, 0.7877], ["Hf", 0.4674, 0.3022, 0.689]]}, "structure_after_r2scan": {"lattice_angstrom": [[9.228, 5.328, 0.0], [-9.228, 5.328, 0.0], [0.0, 0.0, 43.969]], "sites_fractional": [["Si", 0.9929, 0.4977, 0.6243], ["Si", 0.1657, 0.8333, 0.624], ["Si", 0.0007, 0.0018, 0.6224], ["Si", 0.169, 0.3424, 0.6222], ["Si", 0.3375, 0.6747, 0.624], ["Si", 0.3296, 0.1672, 0.6221], ["Si", 0.498, 0.4975, 0.6226], ["Si", 0.6659, 0.8362, 0.6229], ["Si", 0.5013, 0.0066, 0.6222], ["Si", 0.6633, 0.3332, 0.6249], ["Si", 0.8334, 0.6705, 0.6234], ["Si", 0.845, 0.1707, 0.6261], ["C", 0.1661, 0.6671, 0.6102], ["C", 0.3314, 0.0008, 0.609], ["C", 0.1648, 0.1704, 0.6087], ["C", 0.3368, 0.5066, 0.6092], ["C", 0.5023, 0.8388, 0.6086], ["C", 0.498, 0.3327, 0.6084], ["C", 0.6651, 0.668, 0.6097], ["C", 0.8333, 0.0001, 0.6096], ["C", 0.6736, 0.1712, 0.6108], ["C", 0.8287, 0.502, 0.6097], ["C", 0.0006, 0.8351, 0.6091], ["C", 0.0008, 0.3363, 0.6086], ["Si", 0.1665, 0.6665, 0.5668], ["Si", 0.3326, 0.9997, 0.5661], ["Si", 0.166, 0.1673, 0.5659], ["Si", 0.3338, 0.5013, 0.5661], ["Si", 0.5004, 0.8341, 0.5659], ["Si", 0.4998, 0.3332, 0.5659], ["Si", 0.6663, 0.6666, 0.5662], ["Si", 0.833, 0.0002, 0.5663], ["Si", 0.6691, 0.1681, 0.567], ["Si", 0.8321, 0.5001, 0.5666], ["Si", 0.0001, 0.8332, 0.566], ["Si", 0.9995, 0.3335, 0.5662], ["C", 0.1667, 0.5, 0.5518], ["C", 0.3333, 0.8333, 0.5518], ["C", 0.1667, 1.0, 0.5518], ["C", 0.3333, 0.3333, 0.5518], ["C", 0.5, 0.6667, 0.5518], ["C", 0.5, 0.1667, 0.5518], ["C", 0.6667, 0.5, 0.5518], ["C", 0.8333, 0.8333, 0.5518], ["C", 0.6667, 1.0, 0.5518], ["C", 0.8333, 0.3333, 0.5518], ["C", 0.0, 0.6667, 0.5518], ["C", 0.0, 0.1667, 0.5518], ["Si", 0.1667, 0.5, 0.5087], ["Si", 0.3333, 0.8333, 0.5087], ["Si", 0.1667, 1.0, 0.5087], ["Si", 0.3333, 0.3333, 0.5087], ["Si", 0.5, 0.6667, 0.5087], ["Si", 0.5, 0.1667, 0.5087], ["Si", 0.6667, 0.5, 0.5087], ["Si", 0.8333, 0.8333, 0.5087], ["Si", 0.6667, 1.0, 0.5087], ["Si", 0.8333, 0.3333, 0.5087], ["Si", 0.0, 0.6667, 0.5087], ["Si", 0.0, 0.1667, 0.5087], ["C", 0.1667, 0.6667, 0.4944], ["C", 0.3333, 0.0, 0.4944], ["C", 0.1667, 0.1667, 0.4944], ["C", 0.3333, 0.5, 0.4944], ["C", 0.5, 0.8333, 0.4944], ["C", 0.5, 0.3333, 0.4944], ["C", 0.6667, 0.6667, 0.4944], ["C", 0.8333, 0.0, 0.4944], ["C", 0.6667, 0.1667, 0.4944], ["C", 0.8333, 0.5, 0.4944], ["C", 0.0, 0.8333, 0.4944], ["C", 0.0, 0.3333, 0.4944], ["Si", 0.1667, 0.6667, 0.4515], ["Si", 0.3333, 0.0, 0.4515], ["Si", 0.1667, 0.1667, 0.4515], ["Si", 0.3333, 0.5, 0.4515], ["Si", 0.5, 0.8333, 0.4515], ["Si", 0.5, 0.3333, 0.4515], ["Si", 0.6667, 0.6667, 0.4515], ["Si", 0.8333, 0.0, 0.4515], ["Si", 0.6667, 0.1667, 0.4515], ["Si", 0.8333, 0.5, 0.4515], ["Si", 0.0, 0.8333, 0.4515], ["Si", 0.0, 0.3333, 0.4515], ["C", 1.0, 0.5, 0.4373], ["C", 0.1667, 0.8333, 0.4373], ["C", 0.0, 0.0, 0.4373], ["C", 0.1667, 0.3333, 0.4373], ["C", 0.3333, 0.6667, 0.4373], ["C", 0.3333, 0.1667, 0.4373], ["C", 0.5, 0.5, 0.4373], ["C", 0.6667, 0.8333, 0.4373], ["C", 0.5, 1.0, 0.4373], ["C", 0.6667, 0.3333, 0.4373], ["C", 0.8333, 0.6667, 0.4373], ["C", 0.8333, 0.1667, 0.4373], ["Si", 1.0, 0.5, 0.3942], ["Si", 0.1667, 0.8333, 0.3942], ["Si", 0.0, 0.0, 0.3942], ["Si", 0.1667, 0.3333, 0.3942], ["Si", 0.3333, 0.6667, 0.3942], ["Si", 0.3333, 0.1667, 0.3942], ["Si", 0.5, 0.5, 0.3942], ["Si", 0.6667, 0.8333, 0.3942], ["Si", 0.5, 1.0, 0.3942], ["Si", 0.6667, 0.3333, 0.3942], ["Si", 0.8333, 0.6667, 0.3942], ["Si", 0.8333, 0.1667, 0.3942], ["C", 0.1667, 0.6667, 0.3799], ["C", 0.3333, 0.0, 0.3799], ["C", 0.1667, 0.1667, 0.3799], ["C", 0.3333, 0.5, 0.3799], ["C", 0.5, 0.8333, 0.3799], ["C", 0.5, 0.3333, 0.3799], ["C", 0.6667, 0.6667, 0.3799], ["C", 0.8333, 0.0, 0.3799], ["C", 0.6667, 0.1667, 0.3799], ["C", 0.8333, 0.5, 0.3799], ["C", 0.0, 0.8333, 0.3799], ["C", 0.0, 0.3333, 0.3799], ["H", 0.1667, 0.6667, 0.3555], ["H", 0.3333, 0.0, 0.3555], ["H", 0.1667, 0.1667, 0.3555], ["H", 0.3333, 0.5, 0.3555], ["H", 0.5, 0.8333, 0.3555], ["H", 0.5, 0.3333, 0.3555], ["H", 0.6667, 0.6667, 0.3555], ["H", 0.8333, 0.0, 0.3555], ["H", 0.6667, 0.1667, 0.3555], ["H", 0.8333, 0.5, 0.3555], ["H", 0.0, 0.8333, 0.3555], ["H", 0.0, 0.3333, 0.3555], ["Si", 0.9999, 0.5004, 0.9984], ["Si", 0.1684, 0.832, 0.9999], ["Si", 0.9982, 0.9963, 0.0004], ["Si", 0.1655, 0.3302, 0.0008], ["Si", 0.3333, 0.6606, 0.0017], ["Si", 0.3329, 0.1643, 0.9983], ["Si", 0.4989, 0.4968, 0.0002], ["Si", 0.6667, 0.8291, 0.9999], ["Si", 0.5016, 0.997, 0.9993], ["Si", 0.6649, 0.3287, 0.9992], ["Si", 0.832, 0.6618, 0.0009], ["Si", 0.8324, 0.1663, 0.0004], ["C", 0.1671, 0.6646, 0.0138], ["C", 0.3359, 0.9999, 0.0134], ["C", 0.1665, 0.1634, 0.0138], ["C", 0.3324, 0.4949, 0.0151], ["C", 0.5004, 0.8308, 0.014], ["C", 0.4991, 0.3299, 0.0135], ["C", 0.6657, 0.6638, 0.0145], ["C", 0.8323, 0.9983, 0.0138], ["C", 0.6656, 0.164, 0.014], ["C", 0.832, 0.4952, 0.0139], ["C", 0.9997, 0.8306, 0.0142], ["C", 0.9997, 0.3331, 0.0138], ["Si", 0.1663, 0.6661, 0.057], ["Si", 0.3342, 0.0005, 0.0568], ["Si", 0.167, 0.166, 0.057], ["Si", 0.3331, 0.4987, 0.0576], ["Si", 0.5002, 0.8332, 0.0572], ["Si", 0.4997, 0.3324, 0.0568], ["Si", 0.6663, 0.6661, 0.0573], ["Si", 0.833, 0.9995, 0.0571], ["Si", 0.6662, 0.1663, 0.0571], ["Si", 0.833, 0.4987, 0.057], ["Si", 1.0, 0.8329, 0.0572], ["Si", 0.9998, 0.3337, 0.057], ["C", 0.1667, 0.5, 0.0715], ["C", 0.3333, 0.8333, 0.0715], ["C", 0.1667, 1.0, 0.0715], ["C", 0.3333, 0.3333, 0.0715], ["C", 0.5, 0.6667, 0.0715], ["C", 0.5, 0.1667, 0.0715], ["C", 0.6667, 0.5, 0.0715], ["C", 0.8333, 0.8333, 0.0715], ["C", 0.6667, 1.0, 0.0715], ["C", 0.8333, 0.3333, 0.0715], ["C", 0.0, 0.6667, 0.0715], ["C", 0.0, 0.1667, 0.0715], ["Si", 0.1667, 0.5, 0.1145], ["Si", 0.3333, 0.8333, 0.1145], ["Si", 0.1667, 1.0, 0.1145], ["Si", 0.3333, 0.3333, 0.1145], ["Si", 0.5, 0.6667, 0.1145], ["Si", 0.5, 0.1667, 0.1145], ["Si", 0.6667, 0.5, 0.1145], ["Si", 0.8333, 0.8333, 0.1145], ["Si", 0.6667, 1.0, 0.1145], ["Si", 0.8333, 0.3333, 0.1145], ["Si", 0.0, 0.6667, 0.1145], ["Si", 0.0, 0.1667, 0.1145], ["C", 0.1667, 0.6667, 0.1289], ["C", 0.3333, 0.0, 0.1289], ["C", 0.1667, 0.1667, 0.1289], ["C", 0.3333, 0.5, 0.1289], ["C", 0.5, 0.8333, 0.1289], ["C", 0.5, 0.3333, 0.1289], ["C", 0.6667, 0.6667, 0.1289], ["C", 0.8333, 0.0, 0.1289], ["C", 0.6667, 0.1667, 0.1289], ["C", 0.8333, 0.5, 0.1289], ["C", 0.0, 0.8333, 0.1289], ["C", 0.0, 0.3333, 0.1289], ["Si", 0.1667, 0.6667, 0.1718], ["Si", 0.3333, 0.0, 0.1718], ["Si", 0.1667, 0.1667, 0.1718], ["Si", 0.3333, 0.5, 0.1718], ["Si", 0.5, 0.8333, 0.1718], ["Si", 0.5, 0.3333, 0.1718], ["Si", 0.6667, 0.6667, 0.1718], ["Si", 0.8333, 0.0, 0.1718], ["Si", 0.6667, 0.1667, 0.1718], ["Si", 0.8333, 0.5, 0.1718], ["Si", 0.0, 0.8333, 0.1718], ["Si", 0.0, 0.3333, 0.1718], ["C", 1.0, 0.5, 0.186], ["C", 0.1667, 0.8333, 0.186], ["C", 0.0, 0.0, 0.186], ["C", 0.1667, 0.3333, 0.186], ["C", 0.3333, 0.6667, 0.186], ["C", 0.3333, 0.1667, 0.186], ["C", 0.5, 0.5, 0.186], ["C", 0.6667, 0.8333, 0.186], ["C", 0.5, 1.0, 0.186], ["C", 0.6667, 0.3333, 0.186], ["C", 0.8333, 0.6667, 0.186], ["C", 0.8333, 0.1667, 0.186], ["Si", 1.0, 0.5, 0.2291], ["Si", 0.1667, 0.8333, 0.2291], ["Si", 0.0, 0.0, 0.2291], ["Si", 0.1667, 0.3333, 0.2291], ["Si", 0.3333, 0.6667, 0.2291], ["Si", 0.3333, 0.1667, 0.2291], ["Si", 0.5, 0.5, 0.2291], ["Si", 0.6667, 0.8333, 0.2291], ["Si", 0.5, 1.0, 0.2291], ["Si", 0.6667, 0.3333, 0.2291], ["Si", 0.8333, 0.6667, 0.2291], ["Si", 0.8333, 0.1667, 0.2291], ["C", 0.1667, 0.6667, 0.2434], ["C", 0.3333, 0.0, 0.2434], ["C", 0.1667, 0.1667, 0.2434], ["C", 0.3333, 0.5, 0.2434], ["C", 0.5, 0.8333, 0.2434], ["C", 0.5, 0.3333, 0.2434], ["C", 0.6667, 0.6667, 0.2434], ["C", 0.8333, 0.0, 0.2434], ["C", 0.6667, 0.1667, 0.2434], ["C", 0.8333, 0.5, 0.2434], ["C", 0.0, 0.8333, 0.2434], ["C", 0.0, 0.3333, 0.2434], ["H", 0.1667, 0.6667, 0.2677], ["H", 0.3333, 0.0, 0.2677], ["H", 0.1667, 0.1667, 0.2677], ["H", 0.3333, 0.5, 0.2677], ["H", 0.5, 0.8333, 0.2677], ["H", 0.5, 0.3333, 0.2677], ["H", 0.6667, 0.6667, 0.2677], ["H", 0.8333, 0.0, 0.2677], ["H", 0.6667, 0.1667, 0.2677], ["H", 0.8333, 0.5, 0.2677], ["H", 0.0, 0.8333, 0.2677], ["H", 0.0, 0.3333, 0.2677], ["O", 0.9979, 0.9999, 0.9626], ["O", 0.3778, 0.3985, 0.9078], ["Hf", 0.996, 0.7915, 0.8715], ["O", 0.6393, 0.1499, 0.7828], ["O", 0.8087, 0.8863, 0.7966], ["O", 0.508, 0.1869, 0.9075], ["Sr", 0.8182, 0.9778, 0.7412], ["O", 0.9992, 0.5104, 0.9612], ["Hf", 0.5056, 0.3546, 0.9306], ["O", 0.2938, 0.3007, 0.7115], ["O", 0.6094, 0.8077, 0.8368], ["O", 0.0947, 0.0933, 0.9095], ["O", 0.6978, 0.5326, 0.9153], ["Sr", 0.15, 0.5948, 0.6933], ["O", 0.9705, 0.7823, 0.9195], ["O", 0.0821, 0.9521, 0.8392], ["O", 0.3583, 0.6996, 0.6611], ["O", 0.0614, 0.4802, 0.8056], ["O", 0.0913, 0.7332, 0.8129], ["O", 0.3144, 0.6688, 0.9097], ["O", 0.3447, 0.6496, 0.9647], ["O", 0.1992, 0.5423, 0.7451], ["O", 0.654, 0.3138, 0.9613], ["Hf", 0.0081, 0.0676, 0.8152], ["Hf", 0.3155, 0.4193, 0.8166], ["O", 0.8164, 0.766, 0.7169], ["O", 0.5945, 0.7507, 0.908], ["O", 0.5451, 0.9669, 0.8996], ["O", 0.6634, 0.8197, 0.9621], ["O", 0.1458, 0.25, 0.835], ["Hf", 0.1611, 0.9801, 0.9334], ["O", 0.6349, 0.4816, 0.7131], ["O", 0.3309, 0.8567, 0.7808], ["Hf", 0.2718, 0.4823, 0.9277], ["O", 0.5821, 0.8888, 0.7704], ["O", 0.5165, 0.9931, 0.9612], ["O", 0.3651, 0.8359, 0.7218], ["O", 0.0093, 0.0034, 0.6606], ["O", 0.1508, 0.8295, 0.6616], ["Hf", 0.5155, 0.8823, 0.6875], ["O", 0.9708, 0.4842, 0.6599], ["O", 0.0837, 0.3566, 0.9095], ["O", 0.1166, 0.0189, 0.7816], ["O", 0.8354, 0.6694, 0.8375], ["Hf", 0.2521, 0.1701, 0.7472], ["Hf", 0.4877, 0.0285, 0.75], ["Sr", 0.9816, 0.3514, 0.8607], ["Hf", 0.6883, 0.683, 0.8148], ["O", 0.6321, 0.0375, 0.7186], ["O", 0.6561, 0.8288, 0.6619], ["O", 0.2206, 0.9299, 0.8936], ["O", 0.2144, 0.3145, 0.7752], ["O", 0.6327, 0.3217, 0.6614], ["Hf", 0.2377, 0.9585, 0.8085], ["O", 0.1609, 0.3271, 0.9632], ["O", 0.7801, 0.6182, 0.7784], ["O", 0.8247, 0.6528, 0.9641], ["O", 0.1798, 0.357, 0.6595], ["Hf", 0.2557, 0.6757, 0.8188], ["O", 0.3943, 0.1407, 0.7806], ["O", 0.2682, 0.5367, 0.8459], ["O", 0.8318, 0.8357, 0.8842], ["O", 0.8477, 0.0641, 0.8443], ["O", 0.8299, 0.17, 0.9628], ["Hf", 0.4154, 0.0215, 0.8731], ["O", 0.3809, 0.1316, 0.8393], ["Hf", 0.9956, 0.1708, 0.9327], ["O", 0.5268, 0.7085, 0.7167], ["O", 0.5998, 0.0872, 0.84], ["Hf", 0.9065, 0.5509, 0.8034], ["Hf", 0.5687, 0.236, 0.8148], ["O", 0.9967, 0.2445, 0.7251], ["Hf", 0.0368, 0.3617, 0.7633], ["O", 0.4931, 0.4895, 0.9629], ["Hf", 0.7046, 0.92, 0.8758], ["Hf", 0.3996, 0.7076, 0.7515], ["Hf", 0.6961, 0.0117, 0.8071], ["Hf", 0.0668, 0.1947, 0.6864], ["O", 0.8861, 0.1653, 0.6622], ["O", 0.0842, 0.0304, 0.7177], ["O", 0.7676, 0.3839, 0.827], ["Hf", 0.903, 0.5459, 0.9251], ["O", 0.8932, 0.4579, 0.7596], ["O", 0.8101, 0.087, 0.9081], ["O", 0.3207, 0.1689, 0.6592], ["O", 0.4978, 0.0087, 0.6592], ["O", 0.0145, 0.6971, 0.7178], ["Hf", 0.758, 0.7366, 0.9289], ["Hf", 0.8223, 0.5801, 0.7362], ["O", 0.4192, 0.1468, 0.7238], ["O", 0.8319, 0.6948, 0.6615], ["Hf", 0.6776, 0.1639, 0.9289], ["O", 0.5029, 0.4909, 0.6608], ["O", 0.176, 0.8445, 0.9633], ["Hf", 0.6445, 0.6557, 0.688], ["O", 0.3833, 0.6158, 0.7932], ["O", 0.522, 0.4591, 0.8168], ["O", 0.9931, 0.6069, 0.8831], ["Hf", 0.0138, 0.8472, 0.69], ["O", 0.8125, 0.3451, 0.9093], ["Hf", 0.4765, 0.8079, 0.9339], ["O", 0.3299, 0.1639, 0.9599], ["O", 0.3195, 0.8558, 0.8436], ["O", 0.9023, 0.1584, 0.7869], ["Hf", 0.4697, 0.2932, 0.6886]]}, "definitions": "The barrier for holes is the channel's valence edge less the insulator's, and that for electrons is the insulator's conduction edge less the channel's. By our own rule, the glass's valence edge passes over one filled level for every 20 anions, which in oxides usually puts it 0.2 to 0.7 eV under the highest, and with nitrogen can put it further. Its conduction edge passes over up to as many empty levels that are spread over fewer than ten atoms.", "run_times": ["r²SCAN and HSE06 on the channel's crystal (8 atoms): 8 s on 16 vCPUs (Intel Xeon).", "melt, quench and vibrations of the glass with PET-MAD, 6 runs (99 atoms): 795 to 2,281 s each on 4 vCPUs (AMD EPYC, Intel Xeon).", "r²SCAN relaxation of the glass in the DFT code, 6 runs (99 atoms): 167 to 501 s each on 16 vCPUs (AMD EPYC, Intel Xeon).", "levels of the glass in the DFT code, once with HSE06 and twice with dielectric-dependent PBE0, 6 runs (99 atoms): 521 to 1,054 s each on 16 vCPUs (AMD EPYC).", "melt and quench of the insulator on the channel with PET-MAD, 10 runs (273 atoms): 629 to 1,533 s each on 16 vCPUs (AMD EPYC, Intel Xeon).", "r²SCAN relaxation of the stack in the DFT code, 10 runs (369 atoms): 225 to 773 s each on 16 vCPUs (AMD EPYC)."]}